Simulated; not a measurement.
{"formula": "MgRh4Ge6", "space_group": "I-42m", "property": "relaxed structure and formation energy", "method": {"name": "r²SCAN", "program": "dft", "known_error": "On alloys and other crystals with few anions or none in our tests, it missed measured formation enthalpies by 0.05 eV per atom and volumes by 1.5% on average. Its competing phases and elements may have used any of our builds. Put on one zero, their energies agreed within 0.13 meV per atom in nine of ten, but about one magnetic run in fifty ended in another state."}, "notes": ["A learned potential took the relaxation's first steps, and DFT finished it. No distortion of lower symmetry was looked for, except any that an order of spins or orbitals brings, so the crystal may be unstable against one.", "The hull is built from a list of measured and predicted phases of these elements, in the same method. Most of those were relaxed by a learned potential and then loosely by DFT, which in a few left the potential's cell as it was.", "In our tests the cohesive energies of 22 transition metals missed by 0.4 eV per atom on average, and a compound carries its elements' errors in proportion.", "The states at the Fermi level are averaged over about 0.1 eV.", "A label such as Ge1 counts that element's sites, in the structure's order.", "The formation energy is relative to hcp Mg, fcc Rh and diamond Ge.", "Our list of phases has no other structure of this formula, so none was compared."], "values": {"formation_energy_eV_per_atom": -0.456, "energy_above_hull_meV_per_atom": 14, "cohesive_energy_eV_per_atom": 4.71, "band_gap_eV": 0.0, "states_at_fermi_level_per_eV_per_atom": 0.14, "unenhanced_sommerfeld_coefficient_mJ_per_K2_per_mol_of_atoms": 0.33, "density_g_per_cm3": 7.72, "volume_Å3_per_atom": 17.05, "magnetic_order": "none", "dimensions_of_bonding": 3, "is_polar": false, "nearest_neighbours_Å": {"Rh–Ge": 2.39, "Mg–Rh": 2.92}, "neighbours": {"Mg": "4 Rh at 2.92 Å and 8 Ge (4 at 3.05 and 4 at 3.22 Å) [4 more Ge at 3.61 Å]", "Rh": "6 Ge at 2.39 to 2.59 Å, 2 Rh at 2.84 Å and 1 Mg at 2.92 Å", "Ge1": "4 Rh at 2.45 Å, 4 Ge at 3.04 Å and 2 Mg at 3.22 Å", "Ge2": "4 Rh (1 at 2.39, 2 at 2.51 and 1 at 2.59 Å), 3 Ge (1 at 2.89 and 2 at 3.04 Å) and 1 Mg at 3.05 Å [1 more Mg at 3.61 Å]"}, "lowest_mixture_of_other_formulas": [{"formula": "RhGe", "space_group": "Pnma", "share_of_atoms": 0.545, "formation_energy_eV_per_atom": -0.558, "structure_is_from": "the Materials Project"}, {"formula": "MgRhGe", "space_group": "Pnma", "share_of_atoms": 0.273, "formation_energy_eV_per_atom": -0.605, "structure_is_from": "Alexandria"}, {"formula": "Ge", "share_of_atoms": 0.182}], "energy_above_that_mixture_meV_per_atom": 14}, "structure": {"cell": {"a": 6.438, "c": 9.051}, "sites": [["Mg", "2a", 0, 0, 0], ["Rh", "8i", 0.1895, 0.1895, 0.4193], ["Ge", "4c", 0, 0.5, 0], ["Ge", "8i", 0.1587, 0.1587, 0.7036]], "relaxed_in": "r²SCAN", "before_relaxation": {"source": "a guess, made by putting other elements into another crystal's structure, and relaxing or resizing it with learned potentials", "space_group": "I-42m", "cell": {"a": 6.46, "c": 9.026}, "sites": [["Mg", "2a", 0, 0, 0], ["Rh", "8i", 0.1913, 0.1913, 0.4203], ["Ge", "4c", 0, 0.5, 0], ["Ge", "8i", 0.1594, 0.1594, 0.7015]]}}, "notes_on_the_results": {"notes": ["The relaxed crystal is itself among the listed phases, one built by analogy with a form of MgCo₄Ge₆.", "No lower state came from starting with parallel spins."]}, "run_times": {"relaxation_and_ground_state": ["The learned potential PET-MAD, first guess at the structure, which DFT may not use (11 atoms): 14 s on 4 vCPUs (AMD EPYC).", "r²SCAN single point, 5 runs (11 atoms): from 13 s (192 k-points, light settings) to 33 s (8×8×8 k-mesh) on 4 vCPUs (AMD EPYC), summing to 1.9 min.", "r²SCAN relaxation (11 atoms, 192 k-points, 6 steps): 13 s on 16 vCPUs (AMD EPYC).", "r²SCAN single point with band energies (11 atoms, 6×6×6 k-mesh, bands at 106 k-points): 13 s on 16 vCPUs (AMD EPYC).", "Together these used 16 vCPU-minutes."]}}